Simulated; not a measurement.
{"formula": "NaLiPu2Br8", "space_group": "P2/m", "property": "relaxed structure and formation energy", "method": {"name": "r²SCAN+rVV10", "program": "dft", "known_error": "On compounds of Pa to Cm in our tests, with or without rVV10, it missed over 50 measured formation enthalpies by 0.07 to 0.08 eV per atom and 147 volumes by 2.2% on average."}, "notes": ["A learned potential took the relaxation's first steps, and DFT finished it. No distortion of lower symmetry was looked for, except any that an order of spins or orbitals brings, so the crystal may be unstable against one.", "The values with spin–orbit coupling rest on a further run, with no atom moved and the spins started along c. All the others leave it out. With Pa to Cm we haven't tested the coupling's effect on the formation energy against measurement, and it can differ much between functionals and between programs.", "The hull is built from a list of measured and predicted phases of these elements, in the same method. Most of those were relaxed by a learned potential and then loosely by DFT, which in a few left the potential's cell as it was.", "In our tests the cohesive energies of Th to Cm missed by up to 1 eV per atom.", "The density takes Pu's mass number as 244.", "A label such as Br1 counts that element's sites, in the structure's order.", "The formation energy is relative to bcc Na, bcc Li, distorted δ-Pu (not its usual form, antiferromagnetic in r²SCAN+rVV10, unlike the real metal) and solid Br₂.", "Our list of phases has no other structure of this formula, so none was compared.", "A partly filled 5f shell has several states in r²SCAN, and a calculation can end in one that is up to 0.1 eV per atom above the lowest, with another gap and another ranking of the magnetic orders.", "The moments on plutonium are the spins alone, without the orbital moment, which opposes the spin and is usually as large or larger. The real moments on plutonium, and their order, may be quite different, or they may vanish. With five 5f electrons plutonium's real moment is about 1 μB at most, and with six it is zero, so a larger spin here doesn't mean a larger real moment.", "Plutonium has no stable isotope, so this crystal is radioactive.", "Its gap is called direct or indirect in the zone of the magnetic cell, which is twice as large as the crystal's primitive cell and folds its bands. r²SCAN puts the filled 5f levels of plutonium too high and the empty ones too low, so the real gap may be much wider than r²SCAN's, as it was by 1.5 to 2 eV in our tests of three dioxides.", "With spin–orbit coupling a gap in r²SCAN+rVV10 is usually too narrow, so it needn't be nearer the real one than the gap without.", "r²SCAN+rVV10 can choose the wrong magnetic order, or give one to a crystal that really has none."], "values": {"formation_energy_eV_per_atom": -1.829, "energy_above_hull_meV_per_atom": 51, "cohesive_energy_eV_per_atom": 3.66, "band_gap_eV": 1.06, "gap_is_direct": true, "least_direct_gap_eV": 1.06, "density_g_per_cm3": 5.06, "volume_Å3_per_atom": 31.62, "magnetic_order": "antiferromagnetic", "kind_of_order_is_decided_in_this_method": true, "net_moment_μB_per_formula_unit": 0.0, "formation_energy_with_spin_orbit_eV_per_atom": -1.808, "band_gap_with_spin_orbit_eV": 0.88, "dimensions_of_bonding": 3, "is_polar": false, "nearest_neighbours_Å": {"Li–Br": 2.74, "Pu–Br": 2.82, "Na–Br": 2.92}, "neighbours": {"Na": "6 Br (4 at 2.92 and 2 at 2.95 Å) [NaBr₆ octahedron, angles 77 to 103°]", "Li": "6 Br (4 at 2.74 and 2 at 2.88 Å) [LiBr₆ octahedron, angles 83 to 97°]", "Pu": "6 Br (2 at 2.82, 2 at 2.90 and 2 at 2.91 Å) [PuBr₆ octahedron, angles 81 to 97°]", "Br1": "2 Pu at 2.91 Å and 1 Na at 2.95 Å", "Br2": "1 Li at 2.88 Å and 2 Pu at 2.90 Å", "Br3": "1 Li at 2.74 Å, 1 Pu at 2.82 Å and 1 Na at 2.92 Å"}, "lowest_mixture_of_other_formulas": [{"formula": "PuBr3", "space_group": "C2/m", "share_of_atoms": 0.667, "formation_energy_eV_per_atom": -1.936, "structure_is_from": "the Materials Project"}, {"formula": "LiBr", "space_group": "Fm-3m", "share_of_atoms": 0.167, "formation_energy_eV_per_atom": -1.736, "structure_is_from": "the Materials Project"}, {"formula": "NaBr", "space_group": "Fm-3m", "share_of_atoms": 0.167, "formation_energy_eV_per_atom": -1.8, "structure_is_from": "the Materials Project"}], "energy_above_that_mixture_meV_per_atom": 51}, "structure": {"cell": {"a": 6.45, "b": 8.696, "c": 6.773, "beta": 92.52}, "sites": [["Na", "1a", 0, 0, 0], ["Li", "1b", 0, 0.5, 0], ["Pu", "2l", 0.5, 0.254, 0.5], ["Br", "2m", 0.2633, 0, 0.6544], ["Br", "2n", 0.2571, 0.5, 0.6628], ["Br", "4o", 0.2328, 0.264, 0.1593]], "relaxed_in": "r²SCAN+rVV10", "before_relaxation": {"source": "a calculated one from the Alexandria database", "space_group": "P2/m", "cell": {"a": 6.798, "b": 8.637, "c": 7.018, "beta": 95.49}, "sites": [["Na", "1a", 0, 0, 0], ["Li", "1b", 0, 0.5, 0], ["Pu", "2l", 0.5, 0.2535, 0.5], ["Br", "2m", 0.2864, 0, 0.6596], ["Br", "2n", 0.2824, 0.5, 0.6635], ["Br", "4o", 0.2194, 0.2658, 0.1727]]}}, "notes_on_the_results": {"notes": ["Through its 6 Br, Na shares edges with 2 Li, and corners with 8 Pu. Through its 6 Br, Li shares edges with 2 Na, and corners with 8 Pu. Through its 6 Br, Pu shares edges with 2 Pu, and corners with 4 Na and 4 Li."]}, "run_times": {"relaxation_and_ground_state": ["The learned potential PET-OMat, first guess at the structure, which DFT may not use (12 atoms): 7 s on 4 vCPUs (Intel Xeon).", "r²SCAN+rVV10 single point, 4 runs (12 atoms, spin-polarised): from 71 s (36 k-points, light settings) to 2.1 min (24 k-points) on 4 vCPUs (Intel Xeon), summing to 5.8 min.", "r²SCAN+rVV10 single point, 17 runs (spin-polarised): from 20 s (24 atoms, 16 k-points, light settings) to 68 s (12 atoms, 128 k-points) on 16 vCPUs (Intel Xeon), summing to 11 min.", "r²SCAN+rVV10 relaxation (12 atoms, 60 k-points, spin-polarised, 8 steps): 2.6 min on 16 vCPUs (Intel Xeon).", "r²SCAN+rVV10 single point with band energies, 3 runs (24 atoms, spin-polarised): from 61 s (12 k-points, bands at 12 k-points) to 1.8 min (48 k-points, bands at 56 k-points) on 16 vCPUs (Intel Xeon), summing to 4.5 min.", "r²SCAN+rVV10+SOC single point with band energies, 2 runs (24 atoms, 12 k-points): 15 min (bands at 12 k-points) and 54 min (with a search for the band edges over many further k-points) on 16 vCPUs (Intel Xeon).", "Together these used 24 vCPU-hours."]}}